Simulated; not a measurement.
{"film": "amorphous MgSiO₃", "guest": "Zn", "method": "Plane-wave PAW DFT in our DFT code, at Γ, in fixed periodic cells with one added atom of the guest. Many starts were proposed by a learned potential, and r²SCAN found every structure here, with a cutoff of 330 eV, coarse grids and a held total spin. Energies are single points at those structures, with a free spin and the program's search for lower electronic states, in r²SCAN, r²SCAN+rVV10 and PBEsol at 570 eV, and in HSE06 and DD-PBE0 at 510 eV. (The cutoffs are smooth, and the program's warnings quote their upper ends, 10% higher.) Another method may prefer another site, spin or path than r²SCAN's. DD-PBE0 is PBE0 with 1/ε∞ of exact exchange, here 0.4. A full shell with a wide gap was tested for a magnetic state only in r²SCAN. There is no spin–orbit coupling, and no thermal or zero-point term. A cell's highest filled and lowest empty Kohn–Sham levels are given where they lie at the guest, shifted for its images, which can put them outside the gap.", "cells": "The film is modelled by 5 periodic cells, with no surface, which were chosen from 8 for a low energy and a wide gap. They were quenched from the melt, with springs to keep hot anions from pairing: 5 by the learned potential NEP89, under 1 GPa, at a median of about 9 K/ps. The learned potential PET-MAD-S 1.6 then annealed each briefly and kept whichever of 210 or more local disturbances lowered it, and r²SCAN+rVV10 relaxed it to zero stress. This record uses 2 of them.", "check_against_measurements": "We found no measured energy of solution or charge level to check these against. Ten ions' bonds in silica, two silicate glasses and As₂Se₃ were a mean of 3.7% from those in X-ray absorption, and mostly too long, which missed our mark of 3%. The measured ions have compensating charges nearby, which these lack, and six are in a glass of another composition.", "known_errors": "Cells scatter by a median 0.14 eV, and in 10 trials another seed's first search moved the stablest energy by a mean of 0.15 eV (each about 6% of a typical one), and at worst by 0.65 eV. In cells four times as large, 9 energies at charge +1 moved by a mean of 0.02 eV (about 1%), 16 at +2 by 0.10 eV (2%), and 10 at higher charges by 0.25 eV (5%), and at worst by 0.53 eV. About a tenth of charged sites have a potential that is centred away from the guest, and can be further off. VASP's r²SCAN, at the same structures, differed from 21 energies of solution by a mean of 0.04 eV (1.5%). A search twice as hard found a site over 0.1 eV lower for 16 of 81 charges, and ended that much higher for 3. Real films have rarer and deeper sites, and other defects, than a few small cells do, and their density may differ.", "film_alone": {"atoms_in_a_cell": {"Mg": 22, "O": 66, "Si": 22}, "density_g_per_cm3": 2.81, "r²SCAN_permittivity_at_Γ_as_a_median_of_three_cells": {"static": 7.14, "optical": 2.53}, "gap_at_Γ_eV": {"r²SCAN": 4.49, "r²SCAN+rVV10": 4.39, "PBEsol": 3.8, "HSE06": 5.57, "DD-PBE0": 7.84}}, "definitions": "An energy of solution is that of moving one atom from its own crystal (hcp Zn, relaxed in each semilocal method on a dense mesh), or from the vacuum, to the lowest site found in a cell. Any electrons go to or from the middle of that method's gap. A real contact sets another Fermi level, and each eV higher adds the charge × 1 eV, so a negative energy needn't mean that the metal dissolves. A charge is the whole cell's, and needn't be the guest's oxidation state. Its images are corrected by Kumagai and Oba's scheme. Charges from 0 to +2 were tried. A learned potential relaxed over 100 starts in a cell, in its voids and its bonds, and at each charge r²SCAN relaxed the lowest few and some others. In cell 1 r²SCAN also started from low sites found there for Pt, Au, Co and Ga. In cell 2 r²SCAN also started from low sites found there for Ir, Cu and Ru. The guest replaces no atom, so a slow reaction with the film could end lower. A charge has values only if r²SCAN leaves no loose electron, hole or spin in the film in at least half of the cells, though the film's own bonds may take up or give a pair of electrons. A level under 0 or over the gap lies in a band. Two of the film's atoms count as bonded up to 0.33 Å over their covalent radii's sum, unless both are Si, Ge, B or P and they share two or more N, O or C neighbours. A bond is listed as broken or made only if their distance also changes by over 0.5 Å, and a metal's contacts with metals, Si or Ge aren't listed.", "stablest_charge_at_mid-gap": {"r²SCAN": "+2", "r²SCAN+rVV10": "+2", "PBEsol": "+2", "HSE06": "+2", "DD-PBE0": "+2"}, "its_mean_energy_of_solution_eV": {"from_its_crystal": {"r²SCAN": -0.22, "r²SCAN+rVV10": -0.39, "PBEsol": -0.24}, "from_the_free_atom": {"r²SCAN": -1.7, "r²SCAN+rVV10": -2.07, "PBEsol": -1.82, "HSE06": -1.97, "DD-PBE0": -2.6}}, "mean_charge_levels_over_the_valence_edge_eV": {"r²SCAN": {"+2/0": 2.97}, "r²SCAN+rVV10": {"+2/0": 2.94}, "PBEsol": {"+2/0": 2.63}, "HSE06": {"+2/0": 3.85}, "DD-PBE0": {"+2/0": 5.27}}, "methods_agree_on": {"the_stablest_charge": true, "the_sign_from_its_crystal": true, "the_sign_from_the_free_atom": true}, "by_charge": {"0": {"mean_from_its_crystal_eV": {"r²SCAN": 1.22, "r²SCAN+rVV10": 1.11, "PBEsol": 1.22}, "mean_from_the_free_atom_eV": {"r²SCAN": -0.26, "r²SCAN+rVV10": -0.58, "PBEsol": -0.36, "HSE06": 0.15, "DD-PBE0": 0.1}, "r²SCAN_lowest_sites": {"cell 1": {"from_its_crystal_eV": 1.22, "film's_bonds_changed": {"broken": {"Mg–O": 3}, "made": {"Mg–O": 3}}, "neighbours_Å": "O 2.11, O 2.32, Mg 2.62, Mg 3.22", "guest's_Bader_charge_e": 0.08, "cell's_moment_μB": 0, "highest_filled_level": {"over_the_film's_valence_edge_eV": 1.84, "share_on_the_guest": 0.45}, "atoms_within_3.6_Å_of_the_guest_xyz": "O 1.04 -1.80 0.33; O 2.07 1.04 0.02; Mg -1.05 2.37 -0.37; O 1.11 -0.07 2.52; Mg 0.35 -1.89 2.10; O -1.33 -0.11 -2.53; O -1.65 -1.99 1.62; O 0.40 2.99 0.85; Mg -2.69 -0.38 1.73; Si 1.94 2.52 0.72; O -1.41 0.50 3.16; Mg 3.24 0.18 -1.31; Si 2.04 -2.82 -0.39; Mg 3.04 0.38 1.85"}, "cell 2": {"from_its_crystal_eV": 1.22, "film's_bonds_changed": "none", "neighbours_Å": "O 2.33, Mg 3.01", "guest's_Bader_charge_e": 0.09, "cell's_moment_μB": 0, "highest_filled_level": {"over_the_film's_valence_edge_eV": 1.52, "share_on_the_guest": 0.58}, "atoms_within_3.6_Å_of_the_guest_xyz": "O 1.72 -0.12 1.57; O -0.38 -1.64 2.06; Si 1.21 -1.48 2.21; Mg 1.00 -2.78 -0.59; O -1.73 1.34 2.10; O -0.19 -0.19 -3.08; O 1.49 1.69 -2.42; Mg -2.28 -1.59 1.85; O 0.47 2.93 1.70; O 1.44 -2.19 -2.33; O 1.83 -2.73 1.26; Mg 2.13 1.65 2.31"}}}, "+1": {"mean_from_its_crystal_eV": {"r²SCAN": 0.74, "r²SCAN+rVV10": 0.58, "PBEsol": 0.74}, "mean_from_the_free_atom_eV": {"r²SCAN": -0.74, "r²SCAN+rVV10": -1.1, "PBEsol": -0.84, "HSE06": -0.6, "DD-PBE0": -0.89}, "r²SCAN_lowest_sites": {"cell 1": {"from_its_crystal_eV": 1.08, "charge_correction_in_that_eV": 0.26, "film's_bonds_changed": {"broken": {"Mg–O": 1}, "made": {"Mg–O": 3}}, "neighbours_Å": "O 2.13, O 2.13, O 2.16", "guest's_Bader_charge_e": 0.76, "cell's_moment_μB": 1.0, "guest's_Hirshfeld_moment_μB": 0.47, "highest_filled_level": {"over_the_film's_valence_edge_eV": 1.95, "share_on_the_guest": 0.48}, "lowest_empty_level": {"over_the_film's_valence_edge_eV": 3.22, "share_on_the_guest": 0.36}, "atoms_within_3.6_Å_of_the_guest_xyz": "O 1.00 -1.81 0.53; O -1.09 -0.05 -1.83; O 1.89 1.02 0.18; O 1.14 -0.09 2.79; Mg 0.38 -1.88 2.34; O -1.63 -2.02 1.93; O 0.34 3.04 1.03; Si 1.85 2.49 0.93; Mg 3.22 0.14 -1.01; Si -2.20 1.07 -2.39; Mg -2.72 -0.46 2.13; Mg 0.36 -0.11 -3.48; Si 2.03 -2.84 -0.12"}, "cell 2": {"from_its_crystal_eV": 0.4, "film's_bonds_changed": {"broken": {"Mg–O": 22, "Si–O": 1}, "made": {"Mg–O": 21, "Si–O": 1}}, "neighbours_Å": "O 1.97, O 2.03, O 2.03", "guest's_Bader_charge_e": 0.81, "cell's_moment_μB": 1.0, "guest's_Hirshfeld_moment_μB": 0.44, "highest_filled_level": {"over_the_film's_valence_edge_eV": 2.79, "share_on_the_guest": 0.46}, "atoms_within_3.6_Å_of_the_guest_xyz": "O -0.42 0.72 1.79; O -1.44 -1.32 -0.55; O -0.68 1.43 -1.26; Si 0.97 0.57 2.60; Mg -2.27 0.06 -1.83; O -0.20 -0.81 -2.84; O 1.56 -0.99 2.54; Si -1.63 -2.70 0.24; Si 0.28 2.55 -1.90; O 2.44 -0.10 -2.30; Si 1.13 0.07 -3.21; O 2.12 1.67 2.29; O 1.69 2.97 -1.10"}}}, "+2": {"mean_from_its_crystal_eV": {"r²SCAN": -0.22, "r²SCAN+rVV10": -0.39, "PBEsol": -0.24}, "mean_from_the_free_atom_eV": {"r²SCAN": -1.7, "r²SCAN+rVV10": -2.07, "PBEsol": -1.82, "HSE06": -1.97, "DD-PBE0": -2.6}, "r²SCAN_lowest_sites": {"cell 1": {"from_its_crystal_eV": 0.41, "charge_correction_in_that_eV": 0.85, "film's_bonds_changed": {"broken": {"Mg–O": 8}, "made": {"Mg–O": 7}}, "neighbours_Å": "O 1.93, O 1.97, O 2.04, O 2.07, O 2.22", "guest's_Bader_charge_e": 1.36, "cell's_moment_μB": 0, "atoms_within_3.6_Å_of_the_guest_xyz": "O 0.46 0.21 -1.86; O 1.25 -0.70 1.35; O 0.90 1.79 0.37; O -2.04 -0.06 -0.38; O -0.84 -1.97 0.56; Si -0.36 2.48 1.11; Si -2.27 -1.64 -0.18; Mg -0.43 2.03 -1.99; O -0.84 1.52 2.33; Mg -0.33 -0.56 2.91; O -1.43 2.64 -0.17; Si 1.48 -0.85 -2.52; Mg 2.16 -2.36 0.45; Si 2.61 -0.01 1.97; O 2.04 -2.04 -1.59; Mg -3.20 1.46 -0.27; O -2.06 -2.43 -1.60"}, "cell 2": {"from_its_crystal_eV": -0.85, "charge_correction_in_that_eV": 0.55, "film's_bonds_changed": {"broken": {"Mg–O": 22, "Si–O": 1}, "made": {"Mg–O": 21, "Si–O": 1}}, "neighbours_Å": "O 1.83, O 1.86, O 1.91", "guest's_Bader_charge_e": 1.36, "cell's_moment_μB": 0, "atoms_within_3.6_Å_of_the_guest_xyz": "O 0.30 0.50 1.74; O 0.25 1.18 -1.41; O -0.62 -1.63 -0.78; Mg -1.57 -0.71 -2.36; Si 1.77 0.25 2.39; O -2.74 1.12 -0.93; Si -0.81 -3.02 0.04; O -1.28 -2.53 1.52; O 2.27 -1.27 2.01; O 0.57 -1.11 -3.07; Si 1.16 2.28 -2.12"}}}}, "run_times": ["the guest's starting places, by geometry alone, 2 runs: 17 to 31 s each on 4 vCPUs (Intel Xeon).", "relaxations with a learned potential, and not DFT, 12 runs (111 atoms): 7 to 37 s each on one shared H100.", "relaxations at each charge, in r²SCAN at the searches' cutoff, in our DFT code, 2 runs (111 atoms): 849 to 948 s each on 8 vCPUs (AMD EPYC).", "relaxations at each charge, in r²SCAN at the searches' cutoff, in our DFT code, 7 runs (111 atoms): 129 to 604 s each on 4 vCPUs (AMD EPYC, AMD EPYC 9755, Intel Xeon).", "single points in r²SCAN, then r²SCAN+rVV10, then PBEsol, with the search for lower states, in our DFT code, 8 runs (110 to 111 atoms): 44 to 187 s each on 8 vCPUs (AMD EPYC, AMD EPYC 9755, Intel Xeon).", "single points in HSE06, then DD-PBE0, with the search for lower states, in our DFT code, 2 runs (110 atoms): 12 s each on one H200.", "relaxations of the film with the guest taken out, in r²SCAN at the searches' cutoff, in our DFT code, 2 runs (110 atoms): 200 to 1,135 s each on 4 vCPUs (AMD EPYC 9755, Intel Xeon).", "single points in r²SCAN, with the search for lower states, in our DFT code, 2 runs (110 atoms): 85 to 208 s each on 8 vCPUs (AMD EPYC 9755, Intel Xeon).", "single points in HSE06, then DD-PBE0, with the search for lower states, in our DFT code, 6 runs (111 atoms): 15 to 25 s each on one H100.", "the free atom in r²SCAN, in our DFT code (1 atoms): 19 s on 8 vCPUs (AMD EPYC).", "the free atom in r²SCAN+rVV10, in our DFT code (1 atoms): 18 s on 8 vCPUs (AMD EPYC).", "the free atom in PBEsol, in our DFT code (1 atoms): 8 s on 8 vCPUs (AMD EPYC).", "the free atom in HSE06, in our DFT code (1 atoms): 29 s on 8 vCPUs (AMD EPYC).", "the free atom in DD-PBE0, in our DFT code (1 atoms): 49 s on 8 vCPUs (AMD EPYC).", "the guest's own crystal, relaxed in r²SCAN, in our DFT code (2 atoms): 11 s on 8 vCPUs (AMD EPYC).", "the guest's own crystal, relaxed in r²SCAN+rVV10, in our DFT code (2 atoms): 12 s on 8 vCPUs (AMD EPYC).", "the guest's own crystal, relaxed in PBEsol, in our DFT code (2 atoms): 8 s on 8 vCPUs (AMD EPYC)."]}